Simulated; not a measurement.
{"formula": "Rh5Pt4Zn", "space_group": "Pmmm", "property": "Bader charges", "method": {"name": "r²SCAN, with Bader's analysis of the density", "program": "our DFT code", "known_error": "In our tests on over 100 crystals, our DFT code's and VASP's mean charges of an element differed by 0.01 e in the median, and by about 0.3 e at most, in perchlorates, where our DFT code's match a calculation with all the electrons."}, "notes": ["Sites are numbered by element in the order of the structure's list, and are given only where an element's atoms differ by 0.05 e or more.", "A Bader charge is not an oxidation state: in a salt it's usually smaller, and in an alloy it also counts how the atoms share the space.", "Our own script averages the atoms' charges, and gives any maximum of the density on a bond between two like atoms of a non-metal or metalloid to those atoms.", "Electrons between the atoms, as in an electride, count as an atom's unless the density has a maximum there.", "The values leave out spin–orbit coupling."], "values": {"mean_charges_e": {"Rh": 0.08, "Pt": -0.22, "Zn": 0.51}, "charges_of_unlike_sites_e": {"Rh1": 0.19, "Rh2": 0.18, "Rh3": -0.08, "Pt1": -0.19, "Pt2": -0.26}, "mean_basin_volumes_Å3": {"Rh": 13.9, "Pt": 15.7, "Zn": 10.6}}, "structure": {"cell": {"a": 2.736, "b": 3.83, "c": 13.667}, "sites": [["Rh", "1a", 0, 0, 0], ["Rh", "2q", 0, 0, 0.2029], ["Rh", "2q", 0, 0, 0.4037], ["Pt", "2t", 0.5, 0.5, 0.101], ["Pt", "2t", 0.5, 0.5, 0.3049], ["Zn", "1h", 0.5, 0.5, 0.5]], "relaxed_in": "r²SCAN", "starting_structure": "a calculated one from the Alexandria database"}, "ground_state": {"method": "r²SCAN", "program": "our DFT code", "energy_above_hull_meV_per_atom": 76, "magnetic_order": "none"}, "run_times": {"this_property": ["Our DFT code, r²SCAN single point with Bader charges (10 atoms, 630 k-points): 85 s on 4 vCPUs (Intel Xeon)."]}}